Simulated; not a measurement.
{"formula": "Sc2CSb", "space_group": "R-3m", "property": "optical response and colour of a metal", "method": {"name": "r²SCAN", "program": "dft", "known_error": "In our tests on 21 metals, its reflectance near 633 nm missed the measured one by 4 percentage points in the median, but by 19 to 28 in copper, TiN and AuAl₂, and in an earlier test by 38 in VN."}, "notes": ["The spectrum is that of independent particles, without local fields or spin–orbit coupling. The free electrons' damping isn't calculated, but taken as 0.1 eV. The transitions between bands are smeared by 0.1 eV, and their lifetimes, which would smooth peaks and dips, are left out.", "The lowest plasmon is taken as the first energy at which ε₁ rises through zero with an ε₂ under 2, or under 5 if that zero is sharp. The strongest peak of energy loss can lie far higher. Over 8 eV ε₁ often grazes zero, so the plasmon can be many eV wide, and another zero could have counted. Its energy hasn't been tested against measurement."], "values": {"unscreened_plasma_energy_of_free_electrons_eV": 4.52, "least_unscreened_plasma_energy_over_polarisations_eV": 1.42, "polarisation_of_plasmon_and_onset": "across c", "lowest_plasmon_eV": 13.92, "interband_onset_eV": null, "reflectance_percent": {"450 nm": 48, "550 nm": 50, "633 nm": 54, "650 nm": 55}, "permittivity_at_633_nm": {"ε1": -0.86, "ε2": 12}, "interband_ε2": {"0.5 eV": 26, "0.75 eV": 27, "1 eV": 34, "1.25 eV": 23, "1.5 eV": 15, "2 eV": 12, "3 eV": 10, "5 eV": 9.0}, "plasmonic_quality_−ε1/ε2_at_633_nm": 0.07, "colour_CIELAB": {"L*": 76, "a*": 1, "b*": 3, "C*": 3}, "sunlight_absorbed_by_an_opaque_piece_percent": 44, "daylight_through_a_10_nm_film_percent": 31, "width_of_hyperbolic_range_eV": 0.0, "absorption_of_a_small_sphere_in_water_um2_per_um3": {"400 to 700 nm": 19, "700 to 1350 nm": 4.1}, "mean_interband_ε2_from_800_to_2500_nm": 26}, "structure": {"cell": {"a": 3.422, "c": 21.378}, "sites": [["Sc", "6c", 0, 0, 0.2775], ["C", "3a", 0, 0, 0], ["Sb", "3b", 0, 0, 0.5]], "relaxed_in": "r²SCAN", "starting_structure": "a calculated one from the Alexandria database"}, "ground_state": {"method": "r²SCAN", "program": "dft", "energy_above_hull_meV_per_atom": 18, "magnetic_order": "none"}, "notes_on_the_results": {"notes": ["A reflectance is a flat surface's at normal incidence, and the colour is that of its mirror reflection in daylight. They and ε are means over polarisations. The film is free-standing, and the sunlight is AM1.5G. The sphere is far smaller than the wavelength, and a value for a range is a mean over photon energy.", "The crystal is so anisotropic that the film is calculated from the whole tensor of ε, and not from its mean. The film's value is the daylight that passes through flat grains which are much wider than the wavelength, averaged over all their orientations, for unpolarised light that falls face on. A single crystal 10 nm thick would pass 28 to 35%, depending on its orientation. A film whose grains are far smaller than its thickness would pass 32%, by Bruggeman's effective medium. We haven't tested either model of the grains against a measured film, and grains of a size between them can give a value outside both.", "The free electrons' plasma energy is 4.52 eV (5.4 across c and 1.4 along c). The plasmon is given for light polarised across c, where the crystal conducts best. That polarisation's ε₁ first rises through zero at 3.73 eV, but with an ε₂ of 7.1 that is too damped to count as a plasmon. The lowest zero that is sharp, or has little loss, is the plasmon at 13.92 eV.", "Up to 8 eV, the mean ε₂ of the transitions between bands has local peaks of 36 at 1.0 eV and 12 at 4.5 eV. For light polarised across c, the ε₂ of the transitions between bands is already over 1 at 0.3 eV, the lowest energy that is looked at, so no onset is given. A clear window, in which it stays under 1 just above the plasmon, is looked for only where the plasmon lies under 5 eV.", "At 633 nm, by axis, ε is −7.7 + 14i across c and 13 + 9.8i along c. Depending on the polarisation, it reflects 61% across c and 38% along c, a contrast of 23 points.", "The absorption of a small sphere of it in water has no strong, clear peak between 0.5 and 5 eV, but rises to 59 μm² per μm³ by 5 eV. The sphere's plasmon needs ε₁ near −3.5 and a small ε₂.", "From 0.3 eV, the lowest energy that is looked at, to 3.73 eV, ε₁ is negative for one polarisation and positive for another, and that is the widest of several such stretches. But to count as hyperbolic it has to be larger in size than ε₂ in both, and no such range is 0.05 eV wide. Within that stretch it comes nearest at 1.32 eV, where ε is −24 + 25i across c and 13 + 6.6i along c.", "The remaining notes are on the crystal's structure and ground state.", "Another structure of this formula, one from OQMD in space group P6_3/mmc, lies 13 meV per atom below the crystal."]}, "run_times": {"this_property": ["r²SCAN single point with independent-particle optics (4 atoms, 800 k-points, 53 bands, k·p interpolation between the k-points): 35 s on 4 vCPUs (AMD EPYC)."]}}